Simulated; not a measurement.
{"formula": "K2Cr2GeSe6", "space_group": "C2/m", "property": "magnetic ground state among collinear orders", "method": {"name": "r²SCAN+rVV10", "program": "dft", "known_error": "On insulators without a U in our tests, it told rightly whether a magnet has a net moment or is an antiferromagnet in 124 of 135, missed measured ordered moments by 0.4 μB on average, and gave an order to 9 of 22 that really have none. Its competing phases and elements may have used any of our builds. Put on one zero, their energies agreed within 0.13 meV per atom in nine of ten, but about one magnetic run in fifty ended in another state."}, "notes": ["The moments are spins alone, and a site's is that within a sphere whose radius is about 0.4 of its atom's shortest bond.", "A label such as Se2 counts that element's sites, in the structure's order.", "Without a U, the gap in r²SCAN+rVV10 of a compound with moments on an open d shell can be several times too narrow."], "caution": "Some of these results are doubtful; see the notes after them.", "structure": {"cell": {"a": 6.422, "b": 11.116, "c": 7.963, "beta": 105.42}, "sites": [["K", "4g", 0, 0.1674, 0], ["Cr", "4h", 0, 0.3326, 0.5], ["Ge", "2c", 0, 0, 0.5], ["Se", "4i", 0.2744, 0, 0.3182], ["Se", "8j", 0.2291, 0.1671, 0.6806]], "relaxed_in": "r²SCAN+rVV10", "starting_structure": "a calculated one from the Alexandria database"}, "values": {"magnetic_order": "antiferromagnetic", "kind_of_order_is_decided_in_this_method": true, "net_moment_μB_per_formula_unit": 0.0, "site_moments_μB": {"Cr": [2.86, -2.86], "Se2": [0.08, -0.08]}, "list_of_orders": [{"order": "the ground state's order (spins opposed in none of the Cr–Cr pairs at 3.69 Å, all at 3.75 Å and all at 7.95 Å)", "energy_meV_per_magnetic_atom": -12.1}, {"order": "spins opposed in none of the Cr–Cr pairs at 3.69 Å, all at 3.75 Å and none at 7.95 Å", "energy_meV_per_magnetic_atom": -12.0}, {"order": "spins opposed in half of the Cr–Cr pairs at 3.69 Å, none at 3.75 Å and half at 7.95 Å", "energy_meV_per_magnetic_atom": -10.9}, {"order": "parallel spins", "energy_meV_per_magnetic_atom": 0}, {"order": "spins opposed in all of the Cr–Cr pairs at 3.69 Å, none at 3.75 Å and none at 7.95 Å", "energy_meV_per_magnetic_atom": 4.2}]}, "ground_state": {"method": "r²SCAN+rVV10", "program": "dft", "energy_above_hull_meV_per_atom": 39}, "notes_on_the_results": {"notes": ["By their coarse meshes of k-points, the list's energies can be several meV off.", "Spins are parallel out to 3.70 Å, and opposed in all of the Cr–Cr pairs at 3.72 Å.", "This is the lowest state found from 11 collinear starts. The list's distances and energies, per Cr, are from rougher runs with fewer k-points, on the structure relaxed from parallel spins. With the two compared states relaxed and with the full k-points, this state lies 13.5 meV per Cr below parallel spins. The list leaves out further states, from +0.1 up."]}}